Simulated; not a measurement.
{"formula": "TiTaMnRu", "space_group": "F-43m", "property": "Bader charges", "method": {"name": "r²SCAN, with Bader's analysis of the density", "program": "our DFT code", "known_error": "In our tests on over 100 crystals, our DFT code's and VASP's mean charges of an element differed by 0.01 e in the median, and by about 0.3 e at most, in perchlorates, where our DFT code's match a calculation with all the electrons."}, "notes": ["A Bader charge is not an oxidation state: in a salt it's usually smaller, and in an alloy it also counts how the atoms share the space.", "Our own script averages the atoms' charges, and gives any maximum of the density on a bond between two like atoms of a non-metal or metalloid to those atoms.", "Electrons between the atoms, as in an electride, count as an atom's unless the density has a maximum there.", "The values leave out spin–orbit coupling."], "values": {"mean_charges_e": {"Ti": 1.4, "Ta": 0.91, "Mn": -0.6, "Ru": -1.71}, "mean_basin_volumes_Å3": {"Ti": 9.2, "Ta": 14.3, "Mn": 14.1, "Ru": 19.8}}, "structure": {"cell": {"a": 6.126}, "sites": [["Ti", "4a", 0, 0, 0], ["Ta", "4b", 0.5, 0.5, 0.5], ["Mn", "4c", 0.25, 0.25, 0.25], ["Ru", "4d", 0.75, 0.75, 0.75]], "relaxed_in": "r²SCAN", "starting_structure": "a calculated one from the Alexandria database"}, "ground_state": {"method": "r²SCAN", "program": "our DFT code", "energy_above_hull_meV_per_atom": 57, "magnetic_order": "none"}, "run_times": {"this_property": ["Our DFT code, r²SCAN single point with Bader charges (4 atoms, 15×15×15 k-mesh): 14 s on 4 vCPUs (AMD EPYC)."]}}